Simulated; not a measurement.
{"formula": "Cs3Sn2I4Br3", "space_group": "Imm2", "property": "Mössbauer parameters", "of": {"nucleus": "119Sn"}, "method": {"name": "r²SCAN+rVV10", "program": "dft", "known_error": "In our tests its isomer shifts missed 27 measured ones by 0.12 mm/s on average, and its splittings were typically a quarter off, and too large for tin(II)."}, "notes": ["The parameters are for atoms at rest. Velocities are for the γ ray of 23.87 keV. The splitting has the sign of eQVzz, for the excited level's tabulated quadrupole moment Q of −132 mb (Stone, IAEA, INDC(NDS)-0833, 2021).", "The isomer shift is against CaSnO₃ or SnO₂, from the density at the nucleus by a straight line that is fitted to the measured shifts of 27 sites. How well it ranks similar crystals hasn't been tested.", "Spin–orbit coupling is left out, which can move the gradients at and beside Sn and I. In our tests it moved some heavy elements' by next to nothing, and Bi's in Bi₂Se₃ by over half.", "Where the asymmetry is near 1, the signs and Vzz's axis say little.", "The remaining notes are on the crystal's structure and ground state.", "With spin–orbit coupling a gap in r²SCAN+rVV10 is usually too narrow, so it needn't be nearer the real one than the gap without."], "caution": "The crystal's structure or ground state is in some doubt; see the notes after the results.", "values": {"sites": {"Sn": {"isomer_shift_mm_per_s": 3.94, "quadrupole_splitting_mm_per_s": 0.22, "Vzz_1e21_V_per_m2": -2.28, "asymmetry": 0.97, "Vzz_axis": "along c (towards a neighbouring I)"}}}, "structure": {"cell": {"a": 5.788, "b": 30.488, "c": 6.13}, "sites": [["Cs", "2a", 0, 0, 0], ["Cs", "4d", 0, 0.1771, 0.0622], ["Sn", "4d", 0, 0.4034, 0.061], ["I", "4d", 0, 0.3013, 0.0611], ["I", "4d", 0, 0.4098, 0.5621], ["Br", "2b", 0, 0.5, 0.0664], ["Br", "4d", 0, 0.0952, 0.564]], "relaxed_in": "r²SCAN+rVV10", "starting_structure": "a calculated one from the Alexandria database"}, "ground_state": {"method": "r²SCAN+rVV10", "program": "dft", "energy_above_hull_meV_per_atom": 20, "magnetic_order": "none"}, "notes_on_the_results": {"notes": ["By Löwdin's projections, Sn's valence shell holds 1.91 s and 1.66 p electrons, of which the p orbital along the axis of Vzz holds 0.58 electrons, and the two across it 0.54 each on average. These counts move charge from anions to cations, so they compare only between sites with like neighbours, and to about 0.03 electron. In our tests an imbalance of under 0.2 electron followed the gradient poorly. In a few test crystals an s electron was worth about +3.6 mm/s of shift, and a p electron −0.4.", "The remaining notes are on the crystal's structure and ground state.", "At its size, the gap in r²SCAN+rVV10 is typically 20 to 40% too narrow, by our tests, and can be under half the real one."]}, "run_times": {"this_property": ["r²SCAN+rVV10 single point with electric field gradients (12 atoms, 80 k-points): 1.9 min on 4 vCPUs (Intel Xeon).", "r²SCAN+rVV10 single point (12 atoms, 80 k-points): 2.8 min on 4 vCPUs (Intel Xeon).", "Together these used 19 vCPU-minutes."]}}